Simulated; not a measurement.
{"property": "adsorption energy", "adsorbate": "TiI4", "adsorbate_name": "titanium tetraiodide", "adsorbate_formula": "I4Ti", "surface": "bare Cu(111)", "series": ["Adsorption of compounds of Ti on bare Cu(111), changing the ligands", "Adsorption of the compounds MI4 on bare Cu(111), changing the central atom M", "Adsorption of TiI4 on the close-packed faces of bare metals, changing the metal", "Adsorption of TiI4 on the metals, nitrides and oxides that meet in selective deposition, changing the surface"], "definition": "The energy of the slab with one adsorbate, less those of the relaxed clean slab and the free adsorbate, so that a negative one means binding. It has no zero-point, thermal or spin–orbit term.", "method": "Plane-wave PAW DFT, with a dipole correction and Gaussian smearing of 0.2 eV, extrapolated to none. r²SCAN+rVV10 relaxed the slabs at a cutoff of 570 eV with a shifted 2×2 mesh, and their energies are single points with a shifted 4×4 mesh. rev-vdW-DF2 and vdW-DF2 each relaxed the lowest structure and its references again, with no search of its own (so a looser form may be lower in it) and with the slab scaled to its own lattice, at 510 eV (570 for vdW-DF2). The free adsorbate is in a box, at Γ with 0.01 eV of smearing. The DFT code's cutoffs are the middle of a smooth edge, and its single points have its search for lower electronic states. Its runs with the adsorbate are spin-polarised, with a free moment.", "slab": "The slab was cut from the bulk crystal, with 4 atomic layers. The lowest 2 are held at the bulk's places. Its cell has 64 Cu, and one adsorbate on one side, which is 1.14 per nm².", "search": "The learned potential PET-MAD with D3 and another learned potential proposed poses from 208 starts and 48 further moves. DFT took a few steps in 10 trials, and went on to relax 3. The search was for the whole molecule, and didn't look for its reactions, whose products may lie much lower. Starts were put in contact, so a barrier may lie between the gas and a structure here.", "known_errors": "Against 16 measured energies of NH₃ and small organic molecules on Cu, Ag, Au and Pt, r²SCAN+rVV10 failed our check. It missed them by 0.22 eV on average (31% of their mean), always binding too strongly, and changes between like cases by 0.22 eV (42%). The other methods' errors in the energies were 11% in rev-vdW-DF2, 34% in vdW-DF2 and 55% in RPBE (4 cases). None of those adsorbates had Ti. Against the RPA on its own structures, on Cu, Ru, Mo and TiN, r²SCAN+rVV10 bound molecules more strongly by 0.42 eV on average (44%, in 38 cases), and atoms and radicals by 0.45 eV (12%, in 17). rev-vdW-DF2 did so by 21% and 13%. In 70 random cases, two searches that were at least as thorough as this one differed by over 0.05 eV in five (by up to 1.2 eV, or about 50%), and in a sixth only one of them found a minimum with the molecule whole. So a lower structure is missed in a few per cent or more. In 25 cases, 1.3 to 2 times the area moved the energy by 0.02 eV on average (1%), and 0.19 at most. On ten metallic faces two more held layers moved CO's and O's energies by 0.06 eV on average (2%), and by 0.13 at most.", "adsorption_energy_eV": {"r²SCAN+rVV10": -3.12, "rev-vdW-DF2": -2.38, "vdW-DF2": -0.75}, "agreement": "The 3 functionals agree on the sign. They span 2.37 eV, or 76% of r²SCAN+rVV10's value.", "log10_of_the_desorption_rate_per_s": {"about": "Only an estimate, which takes the binding energy for the barrier. Its prefactor of 1e16 per second is assumed, and could be off by two or three powers of ten. Each 0.1 eV of error in the energy is about another, and r²SCAN+rVV10 mostly binds too strongly, so the true rate is probably higher, and may lie outside the range. A reaction may come first.", "150 °C": {"r²SCAN+rVV10": -21, "range_over_the_functionals": [-21, 7]}, "300 °C": {"r²SCAN+rVV10": -11, "range_over_the_functionals": [-11, 9]}}, "in_r²SCAN+rVV10": {"geometry": {"about": "A bond here is a distance within 0.4 Å of the sum of two covalent radii, or 0.3 Å with H.", "binding": "Its Ti is bonded to 2 Cu of the surface; 2 of its I are each bonded to 1 Cu of the surface; 2 of its I are each bonded to 3 Cu of the surface.", "bonds_to_the_surface": {"adsorbate Ti (which had bonds to 4 I) to surface Cu": {"ang": [2.35, 3.22], "bond_index_ICOBI": [0.48, 0.09]}, "adsorbate I (which had bonds to 1 Ti) to surface Cu": {"ang": [2.63, 2.63, 2.78, 2.78, 2.79, 2.79, 2.8, 2.83], "bond_index_ICOBI": [0.2, 0.2, 0.13, 0.13, 0.12, 0.12, 0.12, 0.11]}}, "height_of_its_lowest_Ti_over_the_outermost_Cu_ang": 2.12, "its_most_changed_bonds_free_and_adsorbed_ang": {"I–Ti": [[2.542, 2.91], [2.542, 2.91], [2.542, 2.822], [2.542, 2.822]]}, "largest_move_in_the_slab_but_for_H_ang": {"Cu": 0.23}, "shortest_distance_to_its_periodic_images_ang": 4.55}, "parts_of_the_energy_eV": {"straining_the_slab": 0.21, "straining_the_adsorbate": 3.14, "between_its_periodic_images_without_the_slab": -0.07, "joining_the_two_in_those_shapes": -6.4}, "rVV10's_term_within_the_whole_eV": -1.06, "bader_charges_e": {"net_on_the_adsorbate's_atoms": -0.38, "at_its_closest_bonds_before_and_after": {"adsorbate I (which had bonds to 1 Ti)": [-0.42, -0.47], "adsorbate Ti (which had bonds to 4 I)": [1.68, 1.41], "surface Cu": [-0.03, -0.36]}}, "dipole_of_the_free_adsorbate_debye": 0.01, "work_function_clean_and_covered_eV": [4.93, 4.58], "d_band_centre_of_the_clean_site_from_the_fermi_level_eV": {"Cu": -2.6}, "moments_muB": {"free_adsorbate": 0.0, "clean_slab": 0.0, "slab_with_the_adsorbate": 1.47, "of_which_on_the_adsorbate_by_hirshfeld": 1.36}, "vibrations": {"about": "Harmonic and unscaled. The slab is fixed but for atoms bonded to the adsorbate (unless 6.5 or more times as heavy as their partner), so some modes are partly the slab's. The zero-point change is with all of it fixed. The adsorbed list has only modes with over 12% of their kinetic energy on the adsorbate, so it may lack the Cu–I stretching against the surface, in which mostly the slab's lighter atom moves. Modes against the surface are rough, and those under 100 cm⁻¹ aren't listed.", "free_per_cm": [330, 329, 329, 162], "adsorbed_per_cm": [276, 199, 171, 169, 166, 161, 152, 145, 141], "change_of_zero_point_energy_on_adsorption_eV": -0.01}, "other_relaxed_structures": [{"binding": "Its Ti is bonded to 4 Cu of the surface; 1 of its I is bonded to 1 Cu of the surface; 1 of its I is bonded to 3 Cu of the surface; 2 of its I are each bonded to 2 Cu of the surface.", "closest_bonds": ["adsorbate Ti (which had bonds to 4 I) to surface Cu, 2.36 Å", "adsorbate Ti (which had bonds to 4 I) to surface Cu, 2.76 Å"], "spin": "Unlike the main structure, this one was calculated without spin, and wasn't tested for a magnetic state.", "energy_from_the_same_zero_eV": -3.05}, {"binding": "Its Ti is bonded to 4 Cu of the surface; 1 of its I is bonded to 1 Cu of the surface; 1 of its I is bonded to 3 Cu of the surface; 2 of its I are each bonded to 2 Cu of the surface.", "closest_bonds": ["adsorbate Ti (which had bonds to 4 I) to surface Cu, 2.36 Å", "adsorbate Ti (which had bonds to 4 I) to surface Cu, 2.73 Å"], "spin": "Unlike the main structure, this one was calculated without spin, and wasn't tested for a magnetic state.", "energy_from_the_same_zero_eV": -3.01}], "structure": {"about": "In Å, from the slab's nearest atom, with z along the outward normal.", "cell_ang": [[10.07, 0.0, 0.0], [-5.035, 8.721, 0.0], [0.0, 0.0, 27.0]], "adsorbate": ["Ti 0.01 -0.01 2.35", "I 1.40 2.38 2.95", "I -1.36 -2.40 2.95", "I 2.52 -1.46 2.65", "I -2.49 1.44 2.65"], "nearest_atoms_of_the_slab": ["Cu 0.00 0.00 0.00", "Cu 1.26 2.17 0.33", "Cu -1.25 -2.18 0.33", "Cu -2.52 0.00 0.27", "Cu -1.26 2.18 0.27", "Cu 1.26 -2.19 0.27", "Cu 2.53 0.00 0.27", "Cu 3.80 -2.19 0.26", "Cu -3.80 2.19 0.26", "Cu -2.52 -4.36 0.22", "Cu 0.00 -4.37 0.22", "Cu 3.78 2.19 0.22", "Cu -3.78 -2.19 0.22", "Cu 0.01 4.37 0.22", "Cu 2.52 -4.36 0.20", "Cu 5.04 0.00 0.20"]}}, "as_the_other_functionals_relaxed_it": {"rev-vdW-DF2": {"lattice_longer_by_percent": 1.3, "binding": "Its Ti is bonded to 1 Cu of the surface; 2 of its I are each bonded to 1 Cu of the surface; 2 of its I are each bonded to 3 Cu of the surface.", "bond_from_its_Ti_to_Cu_ang": 2.34}, "vdW-DF2": {"lattice_longer_by_percent": 5.4, "binding": "Its Ti is bonded to 1 Cu of the surface; 2 of its I are each bonded to 1 Cu of the surface; 1 of its I is bonded to 2 Cu of the surface.", "bond_from_its_Ti_to_Cu_ang": 2.47}}, "orbital_levels_from_the_vacuum_eV": {"about": "An empty level within 1.2 eV of the vacuum is left out.", "r²SCAN+rVV10": {"free_adsorbate": {"highest_filled": -7.0, "lowest_empty": -4.37}}}, "runs_below": "They are those on the slab with its adsorbate, and any that ran out of memory. The references' had like inputs, and are left out with their warnings. The first steps were stopped after six on purpose, which the DFT code can call a failure.", "run_times": ["relaxations with a learned potential, and not DFT (69 atoms): 27 s on one shared H100.", "search for poses with the learned potential PET-MAD-S 1.6.0 and D3 (69 atoms): 859 s on 16 vCPUs (AMD EPYC).", "r²SCAN+rVV10 first steps from several poses in the DFT code, 3 runs (69 atoms): 323 to 812 s each on 8 vCPUs (AMD EPYC).", "r²SCAN+rVV10 relaxation, 2 runs (69 atoms): 82 to 505 s each on 8 vCPUs (AMD EPYC).", "r²SCAN+rVV10 forces at displaced structures, for vibrations, in the DFT code (69 atoms): 6,517 s on 8 vCPUs (AMD EPYC).", "r²SCAN+rVV10 single point, 2 runs (69 atoms): 976 to 1,186 s each on 32 vCPUs (AMD EPYC).", "r²SCAN+rVV10 single point, 2 runs (69 atoms): 327 to 428 s each on 16 vCPUs (AMD EPYC).", "rev-vdW-DF2 relaxation (69 atoms): 356 s on 8 vCPUs (AMD EPYC).", "rev-vdW-DF2 single point (69 atoms): 374 s on 32 vCPUs (AMD EPYC).", "vdW-DF2 relaxation (69 atoms): 578 s on 8 vCPUs (AMD EPYC).", "vdW-DF2 single point (69 atoms): 156 s on 16 vCPUs (AMD EPYC).", "run in the DFT code that needed more memory: 752 s on 8 vCPUs (AMD EPYC).", "r²SCAN+rVV10 forces at displaced structures, for vibrations, in the DFT code (69 atoms): 8,864 s on 16 vCPUs (AMD EPYC)."]}